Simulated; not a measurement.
{"film": "IrAl", "face": "IrAl(110)", "precursor": "IrF6", "co_reactants": ["AlH(CH3)2"], "about": "A calculated cycle of thermal atomic layer deposition (ALD), in growth on one face of the film itself, so it says nothing of nucleation on another material. Its values are calculated, and use a measurement only where they say so. The precursor and the process may never have been tried, and volatility wasn't calculated. * marks an adsorbed species, (g) a gas and (s) a solid. Formulas show which atoms are joined, and no multiple bonds.", "caveat": "In rev-vdW-DF2's tests of this slab with Cl, CO and an adatom, a finer k-mesh than the energies' moved an energy of adsorption by up to 0.04 eV (2.2%), a wider cell (where the site was the same) by 0.02 eV (1.0%), and more held layers by 0.08 eV (4.1%), where the percentages are of those energies' mean size.", "series": ["Thermal ALD on IrAl(110) with AlH(CH3)2, in which the metal's precursor changes", "Thermal ALD on IrAl(110) from IrF6, in which the co-reactant changes", "Thermal ALD from IrF6 and AlH(CH3)2, in which the film or its face changes"], "conditions": "IrF6 at 10 Pa for 2 s, then AlH(CH3)2 at 100 Pa for 10 s, each followed by 5 s in vacuum. Single AlH(CH3)2 units are in equilibrium with larger molecules, which are taken to land as such units with no barrier.", "method": {"slab": "The slab was cut from the crystal at rev-vdW-DF2's lattice (a = 3.006 Å), and is 6.5 Å thick, with its lowest 50% of atoms held and Al and Ir outermost. In rev-vdW-DF2 it had the lowest surface energy, by only 1 to 3%, of 8 endings of 5 low-index faces that aren't polar, each in its smallest cell, at chemical potentials midway between those of the film's equilibria with its two neighbouring solids.", "dft": "Plane-wave PAW DFT in our DFT code. Each adsorbed fragment and each step was calculated alone on a slab about 11 to 14 Å wide. Learned potentials proposed poses and paths, and rev-vdW-DF2 gave the structures and the adsorbates' harmonic vibrations. r²SCAN+rVV10, optB88-vdW and RPBE are single points on those. optB88-vdW is close kin to rev-vdW-DF2, so their agreement shows little. RPBE has no dispersion, and can leave a molecule unbound on those structures, which acts as a false barrier to its landing, so its kinetics means little for bulky precursors.", "network": "The steps were listed by rule: the loss of each ligand, the scissions of small fragments, chosen transfers of H and of ligands, and the ways to volatile products. A step outside that list may be faster. A metal complex or silane that any of our cycles doses is taken only in the pose in which it lands, even where a step makes it on the face. Some have a form that is lower by 0.2 to about 2 eV, so such a step can be far too slow. No step here joins C* to C2*, which can matter. The co-reactant by itself runs on all this cycle's steps, which depend on the precursor's ligands, so its own deposit, and whether growth counts as self-limited, can differ greatly between cycles on one face.", "rates": "Harmonic transition-state theory, on the adsorbates' own modes less a saddle's lowest, with those under 50 cm⁻¹ raised to that, and ideal gases with their full entropy. There's no tunnelling, and equivalent paths count once. Diffusion and a molecule's landing in its adsorbed state are assumed to have no barrier. An atom joins or leaves a solid, with no barrier, as a bare adatom. On a flat face a lone one usually lies well above the solid, so the last ligand may leave more easily at a real step or island. A metal atom can also do so with one of the face's O, as at a kink, and in a further run with one halogen. Either can give etching, which may or may not be real. Where DFT's layers of a compound film's own elements, or of Al or Zn, gather into islands, atoms also pass straight between those and the solids, which can speed etching as well as growth, though a step's values are a lone adatom's. Other atoms first have to leave theirs.", "simulation": "Our own mean-field rate equations, with 15 sites a nm² and nothing fitted to measurements, ran from the clean face for up to 100 cycles. Residues can go on building up for thousands, so even a growth that isn't marked as still changing may later fall, or stop. By-products never return, one with a metal, Si or B but no C or H leaves no faster than its vapour pressure in that functional allows (where it isn't also a reactant, and the calculated solids and 100 Pa of O2 can make it up; RPBE's is often many powers of ten above the others', and can give false etching), and the face keeps its structure. In a cycle, residues stay on top and block the face, and a solid that their chemical potentials favour is only noted. The precursor was also run by itself, on the steps that all its cycles on this face share, and once more with its metal's carbides, nitrides, oxides and phosphides free to grow and one atomic layer of the film within reach. Any carbon of its own can also become graphite, with no barrier, in a third such run, and in no other. In those three its own O, and its N except on a nitride, are crowded as its other fragments are. No other solid has a surface of its own, so the model can miss the growth of an oxide that ends a real window. The cycles ended sooner only where they repeated exactly, or were very slow to integrate. Any others are marked as still changing if their deposit varied by over 5% plus 0.005 atoms a nm² in the last 30, unless they swing. A swing's mean can depend on the time steps. The metal and each calculated compound of the film's two elements can grow, with no barrier to nucleation or to mixing, though a bare metal atom reaches a compound only through its pure solid, and one atomic layer of the earlier film can react in each cycle, or in the whole of a reactant's run by itself. Many windows rest on that depth. Bare foreign adatoms that are under 1e-20 a site name no solid, unless the face also holds islands of them, or bare carbon chains.", "crowding": "A fragment's binding weakens as in DFT's layers of it, or of one with the same two or more atoms other than H, and steeply beyond the densest, which a small cell can make too sharp for a large ligand. Any other, and NH3, is raised by the layer's spreading pressure times its van der Waals footprint, and if it's volatile by at most its binding. Any attraction in DFT's layers is left out, unless single atoms gather into islands. A gas with a calculated vapour pressure counts as volatile above 1e-4 Pa, a sharp switch that can itself start or stop the growth. Only this cycle's own layers lend their curves, so another cycle on this face may crowd the same fragment differently. A molecule that may lie on top of the layer takes almost no room, so one that evaporates slowly can pile up past a layer. A metal complex's saddle is raised as its reactants are, and any other by the mean of its two sides. There are no hydrogen bonds between unlike species, so NH3 and H2O are hindered too much. In 5678 of our rev-vdW-DF2 calculations of a fragment or a saddle in a layer of another, made after this rule was chosen, the mean rise was 0.52 eV, and 0.80 eV by this rule, whose mean error was 0.50 eV (77% of the rises' mean size). 40% of those layers were of O, CO, Cl or F, and 75% on pure metals. A full layer can jam, since a step's products need their whole size in it, which can give a false lack of growth. Growth can be very sensitive to those sizes: making one residue 7% smaller cut one cycle's a hundredfold, and giving fragments that differ only in H their own sizes, in place of one, moved some onsets by over 200 K, in several functionals alike. The model also assumes that H crowds only H, that bare metal atoms crowd only each other, that a co-reactant's own O, N, halogen, Si, B, Al or Zn species crowd only each other (but for O beside a halide or oxide precursor), and that all the rest crowd each other. In DFT's layers those groups do crowd each other. The assumption stands in for a real layer's defects and for reactions on top of it, so the groups' amounts can add up to more than a real face holds. One further run has a single group."}, "checks_against_measurements": ["This model missed our pass mark against published processes (70% of each outcome right, and temperatures within 50 K, better than guessing their median and 75% in order). So did an earlier version, whose cases guided its changes. It ran at its own doses, on flat faces, and is fitted to no case, but wasn't built blind to any. Growth counted, self-limited or not, at any temperature that the paper tried, unless one foreign solid stayed favoured. The figures are rev-vdW-DF2's. Its new cases are too few for a pass. Of 6 processes that grew the metal, it grew it in 3, but all of those are just old cases with one more dose. In 6 that grew an oxide or a nitride, it grew no metal, but nothing else either. For 7 precursors, its temperatures of decomposition were a mean 219 K from the published ones (42% of the absolute temperature; +162 K with its sign), or 120 K (23%; +40 K) if their carbon can become graphite, against 85 K for guessing their median. Many of the published ones are only upper bounds, and one is disputed. On the old cases, which are no test of the changes, it grew the metal in 19 of the 24 that did (RPBE in 4, and rev-vdW-DF2 in 2 if every adsorbate crowds every other), and wrongly in 3 of the 11 that didn't. It was off by 78 K (16%; +58 K) in 18 lowest reported temperatures of growth, against 47 K for guessing, and by 267 K (50%; +255 K) in 8 of decomposition, or 126 K (24%; +37 K) with graphite, against 86 K. Temperatures outside 50 to 650 °C count as those ends, and without graphite 9 of the 15 precursors didn't decompose below 650 °C. Most of the processes that grew the metal burn the ligands of Ru, Rh or Ir, and none confirms the model's growth from a chloride, or of a silicide or an aluminide.", "Against the tabulated enthalpies of 26 whole reactions of 12 precursors (halides, carbonyls and RuO₄), for each molecule of precursor, the mean absolute error was 1.57 eV (47% of the mean size) in rev-vdW-DF2, 1.59 (47%) in r²SCAN+rVV10, 1.94 (57%) in optB88-vdW and 1.76 (52%) in RPBE. Every one was too far uphill in every method, so the methods' spread doesn't show this error. VASP repeated three of them in all but RPBE, and was a further 0.05 to 0.36 eV uphill (2% to 13% of the error). In rev-vdW-DF2, 93 differences between them of over 0.3 eV (5.1 on average) were 15% off, and 95% had the right sign. So rev-vdW-DF2 missed our pass mark (0.5 eV and 15%). For 3 that burn two precursors' ligands, the mean absolute error was 5.53 eV (8.9% of the mean size) in rev-vdW-DF2, 4.46 (7.1%) in r²SCAN+rVV10, 5.67 (9.1%) in optB88-vdW and 4.88 (7.8%) in RPBE. So rev-vdW-DF2 missed our pass mark (the same).", "Against 15 barriers of small molecules on Ru, Rh, Ir and NiAl, derived from measurements (three are those of functionals that match molecular beams, one of them RPBE), the mean absolute error was 0.41 eV (46% of the mean size) in rev-vdW-DF2, 0.50 (55%) in r²SCAN+rVV10, 0.35 (39%) in optB88-vdW and 0.16 (18%) in RPBE. On average rev-vdW-DF2 put the 7 from the gas 0.56 eV (77%) too low, the 5 splittings on the surface 0.29 eV (31%) too low and the 3 recombinations 0.28 eV (22%) too high. In rev-vdW-DF2, 29 differences between them of over 0.2 eV (0.87 on average) were 58% off, and 86% had the right sign. So rev-vdW-DF2 missed our pass mark (0.2 eV and 25%, with differences under 50% off and 85% right in sign). RPBE met it. Trends between faces are barely tested. No measured case had a halogen, a precursor or a large ligand, or was on Mo or a silicide.", "Against 9 binding energies of H, O and small molecules on Ru, Rh and Ir, derived from measurements, the mean absolute error was 0.33 eV (29% of the mean size) in rev-vdW-DF2, 0.49 (43%) in r²SCAN+rVV10, 0.33 (29%) in optB88-vdW and 0.29 (25%) in RPBE. In rev-vdW-DF2, all of them were too strong. RPBE's error is mostly that of NH₃ and two alkanes, which it binds too weakly or not at all. In rev-vdW-DF2, 7 differences between them of over 0.2 eV (0.61 on average) were 25% off, and 100% had the right sign. So rev-vdW-DF2 missed our pass mark (0.2 eV and 25%, with differences under 50% off and 85% right in sign). Trends between faces are barely tested. No measured case had a halogen, a precursor or a large ligand, or was on Mo or a compound."], "this_network": {"fragments": 51, "steps": {"with a saddle": 68, "with no saddle on their lowest proposed path": 3, "with an estimated top": 7, "dropped, since a fragment of theirs falls apart by itself": 4, "left out for want of a value": 1}, "layers": 11, "left_out": ["IrHF5* + H* → IrF5* + H2*"]}, "how_steps_are_given": "Each functional's list is the reaction energy and the barrier (electronic, in eV), and log10 of the rate constant per second at 200, 300 and 400 °C. All are for the bare face, and count from reactants that lie apart, so crowding changes them. A rate is the constant times each reactant's coverage, and a landing's is for one site at its dose's pressure. The bonds and the prefactor are rev-vdW-DF2's, and the prefactor goes with the electronic barrier at 300 °C. The lists of fastest steps rank only scissions, chosen transfers and desorption, and not additions or most other reverse steps, which may be faster.", "cycle": {"simulation": "rev-vdW-DF2's at 400 °C", "outcome": "the cycles deposit an excess of the co-reactant's metal, off the film's composition, with solid C favoured; a dose converts or removes nearly all of the main solid within reach, so the amounts may depend on that assumed depth; the co-reactant by itself, from the clean face, goes on depositing its own metal", "its last cycle's balance for each Ir atom, to two figures, without traces but with side reactions, which an endless supply of gas can make huge": "7.1 IrF6(g) + 47 AlH(CH3)2(g) → 0.49 Ir2Al9(s) + 0.012 IrAl3(s) + 30 Al(s) + 2.5 IrF5(g) + 0.069 Al(CH3)3(g) + 1.4 Al(CH3)2F(g) + 3.6 IrF4(g) + 2.7 Al(CH3)F2(g) + 0.45 AlH(CH3)F(g) + 0.21 AlF3(g) + 7.7 AlF(g) + 44 C2H2(g) + 110 H2(g) + 0.11 CH3(g) + 1.1 CH4(g) + 0.13 HF(g)", "doubt": "For its gases to leave at 400 °C, the model's crowding has to weaken their binding: IrF4's by at least 2.4 eV and IrF5's by at least 3.2 eV. On a real face they may stay, or react in another way.", "route": "One closed route along that cycle's net flows, for one unit of Ir2Al9. Others run beside it, so its net reaction needn't be the balance.", "net": {"reaction": "2 IrF6(g) + 15 AlH(CH3)2(g) → Ir2Al9(s) + 6 Al(CH3)F2(g) + 12 C2H2(g) + 63/2 H2(g)", "electronic energy, and free energy at 200, 300 and 400 °C with each gas at 1 bar, in eV": {"rev-vdW-DF2": [-2.84, -23.81, -27.3, -30.83], "r²SCAN+rVV10": [-0.26, -21.22, -24.71, -28.24], "optB88-vdW": [-2.37, -23.34, -26.83, -30.36], "RPBE": [-1.63, -22.6, -26.09, -29.62]}, "agreement": "The functionals agree on the sign at 300 °C, where they differ by up to 2.59 eV, or 10% of its mean size.", "by_other_methods": {"about": "Enthalpy at 298 K, partly from measurement. The gases and the solid's free atoms are in each method, in Gaussians, with rev-vdW-DF2's vibrations. The atoms condense by their elements' measured enthalpies of sublimation (CRC Handbook, 2000), and a compound forms from its elements in rev-vdW-DF2. It has no spin–orbit coupling, whose lowering of a heavy atom would put deposition further downhill. No rate or simulation uses it. Against the tabulated enthalpies of 12 reductions of gaseous halides and oxides by H₂, the mean absolute error was 0.46 eV (20% of the mean size) in ωB97M-V, 0.55 (23%) in ωB97M(2) and 0.35 (15%) in CCSD(T). So ωB97M-V missed our pass mark (0.5 eV and 15%). On the 26 reactions by which the slabs' methods were checked, the mean absolute error was 0.72 eV (21% of the mean size) in ωB97M-V, 0.85 (25%) in ωB97M(2) and 0.32 (9.4%) in CCSD(T). On the 3 that burn ligands, the mean absolute error was 1.68 eV (2.7% of the mean size) in ωB97M-V, 1.68 (2.7%) in ωB97M(2) and 0.32 (2.1%) in CCSD(T) (on the 1 that gave a value). No scored case had Rh or Ir.", "enthalpy_at_25_°C_eV": {"CCSD(T)": -11.54, "ωB97M-V": -7.5, "ωB97M(2)": -7.58}}}, "doses": [{"dose": "IrF6", "sum": "2 IrF6(g) + 6 Al* → 2 IrAl(s) + 4 AlF3*", "steps": [{"step": "IrF6(g) → IrF6*", "times": "2", "rev-vdW-DF2": [-4.2, 0.0, 3.7, 3.6, 3.6], "r²SCAN+rVV10": [-4.55, 0.0, 3.7, 3.6, 3.6], "optB88-vdW": [-4.7, 0.0, 3.7, 3.6, 3.6], "RPBE": [-2.59, 0.0, 3.7, 3.6, 3.6]}, {"step": "IrF6* → IrF5* + F*, with no saddle by assumption", "times": "2", "note": "Many starts of IrF6* fell apart as they relaxed on the learned potential PET-MAD, so the simulation lets it split and rejoin with no saddle, beside any path that has one. DFT didn't test that.", "reaction_energy_eV": {"rev-vdW-DF2": -2.09, "r²SCAN+rVV10": -1.87, "optB88-vdW": -2.06, "RPBE": -2.32}}, {"step": "IrF5* → IrF4* + F*", "times": "2", "rev-vdW-DF2": [-1.2, 0.31, 9.8, 10.3, 10.7], "r²SCAN+rVV10": [-1.19, 0.33, 9.6, 10.2, 10.6], "optB88-vdW": [-1.3, 0.31, 9.8, 10.4, 10.8], "RPBE": [-1.15, 0.32, 9.7, 10.3, 10.7], "bonds_at_the_saddle": "Ir–F 2.44 Å", "log10_prefactor": 13.1}, {"step": "IrF4* → IrF3* + F*", "times": "2", "note": "In DFT further bonds parted beyond its top.", "rev-vdW-DF2": [-0.25, 0.71, 6.6, 7.9, 8.9], "r²SCAN+rVV10": [-0.14, 0.7, 6.7, 8.0, 9.0], "optB88-vdW": [-0.13, 0.67, 7.1, 8.3, 9.2], "RPBE": [-0.53, 0.59, 7.9, 9.0, 9.8], "bonds_at_the_saddle": "Ir–F 3.17 Å", "log10_prefactor": 14.2}, {"step": "IrF3* → IrF2* + F*", "times": "2", "note": "In DFT further bonds parted beyond its top.", "rev-vdW-DF2": [-0.07, 0.59, 7.7, 8.8, 9.5], "r²SCAN+rVV10": [0.09, 0.66, 7.0, 8.2, 9.0], "optB88-vdW": [-0.2, 0.51, 8.5, 9.5, 10.1], "RPBE": [-0.04, 0.46, 9.0, 9.9, 10.5], "bonds_at_the_saddle": "Ir–F 2.35 Å", "log10_prefactor": 14.0}, {"step": "IrF2* → IrF* + F*", "times": "2", "rev-vdW-DF2": [-0.47, 0.52, 7.8, 8.8, 9.4], "r²SCAN+rVV10": [-0.38, 0.64, 6.5, 7.7, 8.5], "optB88-vdW": [-0.5, 0.43, 8.8, 9.5, 10.1], "RPBE": [-0.63, 0.48, 8.2, 9.1, 9.7], "bonds_at_the_saddle": "Ir–F 2.31 Å", "log10_prefactor": 13.3}, {"step": "IrF* → Ir* + F*", "times": "2", "rev-vdW-DF2": [0.19, 1.7, 3.6, 4.9], "r²SCAN+rVV10": [0.35, 1.5, 3.4, 4.8], "optB88-vdW": [0.06, 1.0, 2.0, 3.9, 5.2], "RPBE": [0.25, 0.4, 2.5, 4.0], "bonds_at_the_saddle": "Ir–F 2.53 Å", "log10_prefactor": 12.7}, {"step": "Ir* → Ir(s)", "times": "2", "reaction_energy_eV": {"rev-vdW-DF2": -1.71, "r²SCAN+rVV10": -1.82, "optB88-vdW": -1.55, "RPBE": -1.53}}, {"step": "1/3 Ir(s) + Al* → 1/3 IrAl3(s)", "times": "6", "reaction_energy_eV": {"rev-vdW-DF2": 0.01, "r²SCAN+rVV10": -0.05, "optB88-vdW": 0.0, "RPBE": -0.2}}, {"step": "1/2 IrAl3(s) → 1/2 IrAl(s) + Al*", "times": "4", "reaction_energy_eV": {"rev-vdW-DF2": -0.5, "r²SCAN+rVV10": -0.49, "optB88-vdW": -0.49, "RPBE": -0.29}}, {"step": "Al* + F* → AlF*", "times": "4", "rev-vdW-DF2": [-1.61, 0.15, 10.8, 11.1, 11.3], "r²SCAN+rVV10": [-1.82, 0.08, 11.5, 11.7, 11.7], "optB88-vdW": [-1.53, 0.2, 10.2, 10.6, 10.8], "RPBE": [-1.74, 0.33, 8.9, 9.5, 9.9], "bonds_at_the_saddle": "Al–F 3.09 Å", "log10_prefactor": 12.4}, {"step": "AlF* + F* → AlF2*", "times": "4", "rev-vdW-DF2": [-0.85, 0.15, 10.9, 11.2, 11.4], "r²SCAN+rVV10": [-0.94, 0.2, 10.4, 10.7, 11.0], "optB88-vdW": [-0.83, 0.14, 11.0, 11.3, 11.4], "RPBE": [-0.74, 0.19, 10.5, 10.8, 11.1], "bonds_at_the_saddle": "Al–F 2.46 Å", "log10_prefactor": 12.5}, {"step": "AlF2* + F* → AlF3*", "times": "4", "rev-vdW-DF2": [-0.69, 0.09, 11.4, 11.5, 11.7], "r²SCAN+rVV10": [-0.79, 0.08, 11.5, 11.6, 11.7], "optB88-vdW": [-0.69, 0.09, 11.4, 11.6, 11.7], "RPBE": [-0.6, 0.13, 11.0, 11.2, 11.4], "bonds_at_the_saddle": "Al–F 2.98 Å", "log10_prefactor": 12.3}]}, {"dose": "AlH(CH3)2", "sum": "2 IrAl(s) + 15 AlH(CH3)2(g) + 4 AlF3* → Ir2Al9(s) + 6 Al(CH3)F2(g) + 6 Al* + 12 C2H2(g) + 63/2 H2(g)", "steps": [{"step": "AlH(CH3)2(g) → AlH(CH3)2*", "times": "15", "rev-vdW-DF2": [-2.85, 0.0, 3.7, 4.8, 4.9], "r²SCAN+rVV10": [-3.22, 0.0, 2.7, 4.1, 4.8], "optB88-vdW": [-2.78, 0.0, 3.6, 4.7, 4.9], "RPBE": [-2.13, 0.0, 4.6, 5.0, 4.9]}, {"step": "AlH(CH3)2* → Al(CH3)2* + H*, with no saddle by assumption", "times": "15", "note": "Many starts of AlH(CH3)2* fell apart as they relaxed on the learned potential PET-MAD, so the simulation lets it split and rejoin with no saddle, beside any path that has one. DFT didn't test that.", "reaction_energy_eV": {"rev-vdW-DF2": -0.04, "r²SCAN+rVV10": -0.11, "optB88-vdW": 0.06, "RPBE": 0.06}}, {"step": "Al(CH3)2* → Al(CH3)* + CH3*", "times": "15", "rev-vdW-DF2": [-0.39, 0.22, 11.0, 11.3, 11.6], "r²SCAN+rVV10": [-0.37, 0.15, 11.7, 11.9, 12.1], "optB88-vdW": [-0.41, 10.4, 10.8, 11.1], "RPBE": [-0.46, 0.29, 10.2, 10.7, 11.0], "bonds_at_the_saddle": "Al–C 3.54 Å", "log10_prefactor": 13.2}, {"step": "AlF3* → AlF2* + F*", "times": "4", "rev-vdW-DF2": [0.69, 0.78, 5.1, 6.5, 7.5], "r²SCAN+rVV10": [0.79, 0.88, 4.1, 5.7, 6.8], "optB88-vdW": [0.69, 0.78, 5.1, 6.5, 7.5], "RPBE": [0.6, 0.73, 5.6, 7.0, 7.9], "bonds_at_the_saddle": "Al–F 2.98 Å", "log10_prefactor": 13.4}, {"step": "Al(CH3)* → Al* + CH3*", "times": "13", "rev-vdW-DF2": [0.83, 1.61, -4.8, -1.8, 0.3], "r²SCAN+rVV10": [0.93, 1.88, -7.7, -4.2, -1.7], "optB88-vdW": [0.87, 1.64, -5.1, -2.0, 0.1], "RPBE": [1.12, 1.93, -8.1, -4.6, -2.1], "bonds_at_the_saddle": "Al–C 2.67 Å", "log10_prefactor": 12.4}, {"step": "AlF2* + CH3* → Al(CH3)F2*", "times": "4", "note": "Its top isn't a converged saddle, but is held where a learned potential's was.", "rev-vdW-DF2": [0.1, 8.8, 9.3, 9.6], "r²SCAN+rVV10": [0.12, 0.22, 9.4, 9.8, 10.1], "optB88-vdW": [-0.03, 0.3, 8.6, 9.1, 9.5], "RPBE": [0.04, 0.36, 8.0, 8.6, 9.0], "log10_prefactor": 11.8}, {"step": "Al(CH3)* + F* → Al(CH3)F*", "times": "2", "rev-vdW-DF2": [-0.84, 0.05, 11.7, 11.8, 11.9], "r²SCAN+rVV10": [-0.92, 0.11, 11.1, 11.3, 11.4], "optB88-vdW": [-0.82, 0.04, 11.8, 11.9, 11.9], "RPBE": [-0.71, 0.09, 11.2, 11.4, 11.5], "bonds_at_the_saddle": "Al–F 2.50 Å", "log10_prefactor": 12.2}, {"step": "Al(CH3)F* + F* → Al(CH3)F2*", "times": "2", "rev-vdW-DF2": [-0.69, 0.02, 12.3, 12.3, 12.3], "r²SCAN+rVV10": [-0.79, 0.01, 12.3, 12.3, 12.4], "optB88-vdW": [-0.7, 0.01, 12.3, 12.4, 12.4], "RPBE": [-0.61, 0.05, 11.9, 12.0, 12.1], "bonds_at_the_saddle": "Al–F 3.06 Å", "log10_prefactor": 12.5}, {"step": "Al(CH3)F2* → Al(CH3)F2(g)", "times": "6", "rev-vdW-DF2": [2.03, 2.03, -3.1, 0.5, 3.0], "r²SCAN+rVV10": [2.31, 2.31, -6.0, -1.9, 0.9], "optB88-vdW": [2.13, 2.13, -4.2, -0.4, 2.3], "RPBE": [1.3, 1.3, 4.7, 7.0, 8.5], "log10_prefactor": 18.4}, {"step": "2/7 IrAl(s) + Al* → 1/7 Ir2Al9(s)", "times": "7", "reaction_energy_eV": {"rev-vdW-DF2": 0.59, "r²SCAN+rVV10": 0.66, "optB88-vdW": 0.58, "RPBE": 0.39}}, {"step": "CH3* → CH2* + H*", "times": "24", "rev-vdW-DF2": [-0.05, 0.48, 8.1, 8.8, 9.3], "r²SCAN+rVV10": [-0.17, 0.39, 9.1, 9.6, 10.0], "optB88-vdW": [0.07, 0.62, 6.6, 7.6, 8.2], "RPBE": [0.08, 0.59, 7.0, 7.8, 8.5], "bonds_at_the_saddle": "C–H 1.55 Å", "log10_prefactor": 13.0}, {"step": "CH2* → CH* + H*", "times": "24", "rev-vdW-DF2": [-0.15, 0.59, 7.9, 8.8, 9.5], "r²SCAN+rVV10": [-0.21, 0.63, 7.5, 8.5, 9.2], "optB88-vdW": [-0.09, 0.59, 7.9, 8.8, 9.5], "RPBE": [-0.16, 0.7, 6.7, 7.9, 8.7], "bonds_at_the_saddle": "C–H 1.48 Å", "log10_prefactor": 14.0}, {"step": "2 CH* → C2H2*", "times": "12", "rev-vdW-DF2": [-1.17, 0.81, 3.3, 4.8, 5.9], "r²SCAN+rVV10": [-1.2, 0.86, 2.7, 4.4, 5.5], "optB88-vdW": [-1.25, 0.73, 4.1, 5.5, 6.5], "RPBE": [0.98, 1.5, 3.4, 4.7], "bonds_at_the_saddle": "C–C 2.18 Å", "log10_prefactor": 12.0}, {"step": "C2H2* → C2H2(g)", "times": "12", "rev-vdW-DF2": [2.75, 2.75, -11.4, -6.5, -3.0], "r²SCAN+rVV10": [3.1, 3.1, -15.1, -9.5, -5.6], "optB88-vdW": [2.6, 2.6, -9.8, -5.1, -1.8], "RPBE": [2.08, 2.08, -4.2, -0.5, 2.1], "log10_prefactor": 17.7}, {"step": "2 H* → H2*, with no saddle by assumption", "times": "63/2", "note": "Many starts of H2* fell apart as they relaxed on the learned potential PET-MAD, so the simulation lets it split and rejoin with no saddle, beside any path that has one. DFT didn't test that.", "reaction_energy_eV": {"rev-vdW-DF2": 1.2, "r²SCAN+rVV10": 1.43, "optB88-vdW": 1.09, "RPBE": 1.04}}, {"step": "H2* → H2(g)", "times": "63/2", "rev-vdW-DF2": [0.04, 0.04, 11.7, 11.6, 11.5], "r²SCAN+rVV10": [0.04, 0.04, 11.7, 11.6, 11.5], "optB88-vdW": [0.06, 0.06, 11.5, 11.5, 11.4], "RPBE": [-0.01, 0.0, 12.2, 12.0, 11.9], "log10_prefactor": 11.9}]}]}, "competing_reactions": {"fastest_steps_of_each_reactant_and_ligand": {"IrF6*": [{"step": "IrF6* → IrF5* + F*", "rev-vdW-DF2": [-2.09, 0.02, 12.5, 12.6, 12.6], "r²SCAN+rVV10": [-1.87, 0.04, 12.3, 12.4, 12.5], "optB88-vdW": [-2.06, 0.03, 12.5, 12.5, 12.6], "RPBE": [-2.32, 0.0, 12.8, 12.8, 12.8], "bonds_at_the_saddle": "Ir–F 2.45 Å", "log10_prefactor": 12.8}, {"step": "IrF6* + AlH(CH3)2* → AlH(CH3)2F* + IrF5*", "note": "In DFT further bonds parted beyond its top.", "rev-vdW-DF2": [-3.08, 0.69, 5.1, 6.3, 7.2], "r²SCAN+rVV10": [-3.11, 0.75, 4.4, 5.8, 6.8], "optB88-vdW": [-2.92, 0.84, 3.4, 5.0, 6.1], "RPBE": [-3.05, 0.67, 5.3, 6.5, 7.4], "bonds_at_the_saddle": "Ir–F 1.93 Å, Al–F 3.19 Å", "log10_prefactor": 12.4}, {"step": "IrF6* → IrF6(g)", "rev-vdW-DF2": [4.2, 4.2, -27.2, -19.6, -14.2], "r²SCAN+rVV10": [4.55, 4.55, -31.0, -22.7, -16.9], "optB88-vdW": [4.7, 4.7, -32.6, -24.0, -18.0], "RPBE": [2.59, 2.59, -10.1, -5.4, -2.2], "log10_prefactor": 17.3}], "AlH(CH3)2*": [{"step": "AlH(CH3)2* → Al(CH3)2* + H*, with no saddle by assumption", "values": "as above"}, {"step": "AlH(CH3)2* → Al(CH3)2* + H*", "rev-vdW-DF2": [-0.04, 0.31, 10.5, 11.0, 11.4], "r²SCAN+rVV10": [-0.11, 0.34, 10.2, 10.7, 11.1], "optB88-vdW": [0.06, 0.33, 10.3, 10.8, 11.2], "RPBE": [0.06, 0.31, 10.4, 11.0, 11.3], "bonds_at_the_saddle": "Al–H 3.62 Å", "log10_prefactor": 13.7}, {"step": "AlH(CH3)2* → AlH(CH3)* + CH3*", "rev-vdW-DF2": [-0.35, 0.36, 8.0, 8.6, 9.1], "r²SCAN+rVV10": [-0.43, 8.9, 9.4, 9.7], "optB88-vdW": [-0.26, 0.42, 7.4, 8.1, 8.7], "RPBE": [-0.32, 0.5, 6.5, 7.4, 8.1], "bonds_at_the_saddle": "Al–C 2.71 Å", "log10_prefactor": 11.8}, {"step": "AlH(CH3)2* → AlH(CH3)2(g)", "rev-vdW-DF2": [2.85, 2.85, -12.7, -7.6, -4.0], "r²SCAN+rVV10": [3.22, 3.22, -16.6, -10.8, -6.8], "optB88-vdW": [2.78, 2.78, -11.9, -6.9, -3.4], "RPBE": [2.13, 2.13, -5.0, -1.2, 1.4], "log10_prefactor": 17.5}], "CH3*": [{"step": "CH3* → CH2* + H*", "values": "as above"}, {"step": "CH3* → CH3(g)", "rev-vdW-DF2": [2.04, 2.04, -4.9, -1.3, 1.1], "r²SCAN+rVV10": [1.93, 1.93, -3.6, -0.3, 2.0], "optB88-vdW": [1.99, 1.99, -4.3, -0.9, 1.5], "RPBE": [1.58, 1.58, 0.1, 2.8, 4.6], "log10_prefactor": 16.6}]}, "the_precursor_alone": {"about": "One dose and purge of the precursor on the clean face at 400 °C, in rev-vdW-DF2's simulation.", "gases_given_off_less_taken_up_per_nm2": {"IrF6(g)": -6.7, "IrF4(g)": 2.1, "AlF3(g)": 0.56, "IrF5(g)": 0.55}, "left_on_each_nm2": {"F*": 13, "AlF3*": 4.7, "Ir*": 0.067}, "doubt": "For its gases to leave at 400 °C, the model's crowding has to weaken their binding: IrF4's by at least 2.4 eV and IrF5's by at least 3.2 eV. On a real face they may stay, or react in another way.", "one_of_its_routes": "IrF6(g) → IrF4(g) + 2 F*", "steps": [{"step": "IrF6(g) → IrF6*", "values": "as above"}, {"step": "IrF6* → IrF5* + F*, with no saddle by assumption", "values": "as above"}, {"step": "IrF5* → IrF4* + F*", "values": "as above"}, {"step": "IrF4* → IrF4(g)", "rev-vdW-DF2": [5.01, 5.01, -34.3, -25.1, -18.7], "r²SCAN+rVV10": [5.12, 5.12, -35.4, -26.1, -19.5], "optB88-vdW": [5.32, 5.32, -37.5, -27.8, -21.0], "RPBE": [3.6, 3.6, -19.3, -12.7, -8.2], "log10_prefactor": 19.0}]}, "by_thermodynamics": {"about": "Each reactant's most favourable overall reaction by itself or with the film, whatever its rate, among the calculated solids and this network's gases, by rev-vdW-DF2's free energy at 300 °C.", "IrF6": {"reaction": "2 IrAl(s) + IrF6(g) → 2 AlF3(s) + 3 Ir(s)", "electronic energy, and free energy at 200, 300 and 400 °C with each gas at 1 bar, in eV": {"rev-vdW-DF2": [-15.41, -14.24, -14.01, -13.79], "r²SCAN+rVV10": [-16.25, -15.07, -14.84, -14.62], "optB88-vdW": [-16.02, -14.84, -14.62, -14.39], "RPBE": [-13.09, -11.91, -11.68, -11.46]}, "agreement": "The functionals agree on the sign at 300 °C, where they differ by up to 3.16 eV, or 23% of its mean size."}, "AlH(CH3)2": {"reaction": "1/2 IrAl(s) + AlH(CH3)2(g) → 1/2 IrAl3(s) + 1/4 C(s) + 7/4 CH4(g)", "electronic energy, and free energy at 200, 300 and 400 °C with each gas at 1 bar, in eV": {"rev-vdW-DF2": [-1.92, -1.93, -1.95, -1.97], "r²SCAN+rVV10": [-2.09, -2.1, -2.12, -2.14], "optB88-vdW": [-1.79, -1.79, -1.82, -1.84], "RPBE": [-1.88, -1.88, -1.91, -1.93]}, "agreement": "The functionals agree on the sign at 300 °C, where they differ by up to 0.30 eV, or 15% of its mean size."}}, "decomposition_in_the_gas": {"method": "Single points in Gaussian bases in our DFT code, on PBE0-D3(BJ) structures, for the single steps that a search with the learned potential OrbMol-v2 found likeliest. Saddles have transition-state theory's rates, and bonds that break without one a ceiling, from rejoining at every collision. The rates are for 10 Pa of the vapour in 100 Pa of N2, and are forward ones alone, so less is lost where the products rejoin. Surfaces, chains and routes of several steps aren't counted, and can be far faster. Against 5 measured rates of silanes' and aluminium alkyls' eliminations at high pressure, the rates were off by a mean factor of 18.1 in ωB97M-V, 19.8 in PBE0-D3(BJ) and 86.0 in r²SCAN-D4. As free-energy barriers, in ωB97M-V, 8 differences between them of over 0.2 eV (0.68 on average) were 29% off, and 100% had the right sign. So ωB97M-V missed our pass mark (tenfold, with differences under 50% off and 85% right in sign). No transition metal's rate was checked, nor the slowing at low pressure. These rates aren't in the simulation.", "IrF6": {"fastest_at_400_°C": "IrF6 → IrF5 + F", "log10 of a ceiling on the calculated channels' forward rate per second at 200, 300 and 400 °C": {"ωB97M-V": [-12.5, -7.4, -4.0], "PBE0-D3(BJ)": [-14.9, -9.2, -5.4], "r²SCAN-D4": [-21.1, -14.2, -9.4], "ωB97M(2)": [-13.8, -8.3, -4.7], "CCSD(T)": [-13.4, -8.0, -4.5]}}, "AlH(CH3)2": {"fastest_at_400_°C": "AlH(CH3)2 → AlH(CH3) + CH3", "log10 of a ceiling on the calculated channels' forward rate per second at 200, 300 and 400 °C": {"ωB97M-V": [-20.9, -14.0, -9.5], "PBE0-D3(BJ)": [-19.9, -12.5, -7.8], "r²SCAN-D4": [-18.8, -11.5, -6.9], "ωB97M(2)": [-21.1, -13.9, -9.3], "CCSD(T)": [-20.2, -13.2, -8.7]}, "notes_on_the_results": {"doubts": ["The splitting of Al2H2(CH3)4 or Al3H3(CH3)6 isn't counted as decomposition. In ωB97M-V, under 0.1% of the formula units in 10 Pa are single AlH(CH3)2 at 100 °C, and 99.9% at 400 °C. The total lacks their reactions with each other, and the oligomers' own channels."]}}}}, "simulated_growth": {"about": "Simulated every 25 °C. Growth is the metal's atoms a nm² in the last cycle, and counts from 0.15. It's unlimited, as in chemical vapour deposition, if it's over 30 or if a dose of the precursor by itself still deposits over a quarter as much after 200 to 1,900 s of it, on the shared steps, which lack any traps or routes that this cycle's add. That deposit may then still be changing, by tenfold or more. What one reactant deposits otherwise is named at about that share, and etching is a net loss of the metal. Such rates assume an endless supply of gas. Self-limited growth needn't be saturated, since the cycle may clear the residues that stop a reactant by itself. A window is where growth is self-limited, the metal's share of the deposit is within 9 at.% of the film's, the precursor doesn't go on depositing with its residues, and no foreign solid is named. One is named only if it's favoured at the end of every dose (in unlimited growth, of the precursor's), among the elements and the incomplete set of compounds, nearly all binary, that were calculated. The face also has to hold over one atom a nm² of each of its foreign elements, even if only in whole ligands, so a solid may be favoured within a window too. Of several, the one that gains most for each of its atoms is named, though another may be more stable. Where the cycles swing, and no solid passes that test in all of them, one that passes it in over half of them is named. All four functionals put every checked deposition from a halide, a carbonyl or RuO4 too far uphill, by about half of its enthalpy's mean size, so a lack of growth, or etching, may be false even where they agree.", "doubt": "AlF or AlF3 or IrF4 leaves as fast as its vapour pressure in the model allows at 375 to 500 °C in rev-vdW-DF2; 50 to 75 and 500 to 650 °C in r²SCAN+rVV10; 50 and 400 to 550 °C in optB88-vdW; 150 to 200 °C in RPBE. That rate is an upper bound, and the pressure can be several powers of ten off, so any etching, onset or end of growth there is unsure. At 375 °C in rev-vdW-DF2 the cycles don't settle, but swing, and their mean is given. Such swings need the model's uniform layer, and may not be real. In rev-vdW-DF2 at 400 °C a dose converts or removes nearly all of the main solid in the one layer within reach, so with a deeper reach it might go on. Near or below the simulated amounts of F*, DFT's layers rebuild the face or react, so their saturation is unsure, and a real face may go on reacting.", "rev-vdW-DF2": {"outcomes": {"50 to 125 °C": "no growth of IrAl, with solid C favoured", "150 to 250 °C": "no growth of IrAl, with solid AlF3 favoured", "275 to 350 °C": "no growth of IrAl, with solid AlF3 favoured; the co-reactant by itself, from the clean face, goes on depositing its own metal", "375 °C": "no growth of IrAl, with solid C favoured; the co-reactant by itself, from the clean face, goes on depositing its own metal", "400 to 650 °C": "the cycles deposit an excess of the co-reactant's metal, off the film's composition, with solid C favoured; a dose converts or removes nearly all of the main solid within reach, so the amounts may depend on that assumed depth; the co-reactant by itself, from the clean face, goes on depositing its own metal"}, "°C": [100, 150, 200, 250, 300, 350, 400], "Ir in a cycle": [0.0076, 0, 0, 0, 0, 0, 3.1], "Al in a cycle": [0, 0, 0, 0, 0, -0.042, 110], "Ir from the precursor alone": [0, 0, 0, 0, 0, 0, 0], "atoms from AlH(CH3)2 alone, in one dose after a long exposure of the clean face": [0, 0, 0, 0.085, 1.9, 18, 150], "still_changing_in_the_last_cycle": "75 °C", "where_the_film_loses_almost_only_Al,_which_can't_last": "50 and 325 to 350 °C", "where_the_layer_swings_from_cycle_to_cycle_so_that_the_last_ones'_mean_is_given": "375 °C", "at_375_°C_where_the_cycles_give_no_growth": {"left_on_each_nm2": {"C2*": 5.9, "AlF3*": 4.5, "F*": 4.0, "Ir*": 0.054}}}, "r²SCAN+rVV10": {"outcomes": {"50 °C": "no growth of IrAl, with solid AlF3 favoured", "75 °C": "no growth of IrAl, with solid C favoured", "100 to 200 °C": "self-limited growth, off the film's composition, with solid C favoured", "225 to 325 °C": "no growth of IrAl, with solid AlF3 favoured", "350 to 475 °C": "no growth of IrAl, with solid AlF3 favoured; the co-reactant by itself, from the clean face, goes on depositing its own metal", "500 °C": "growth, off the film's composition, with solid C favoured; a dose converts or removes nearly all of the main solid within reach, so the amounts may depend on that assumed depth; the co-reactant by itself, from the clean face, goes on depositing its own metal", "525 to 650 °C": "the cycles deposit an excess of the co-reactant's metal, off the film's composition, with solid C favoured; a dose converts or removes nearly all of the main solid within reach, so the amounts may depend on that assumed depth; the co-reactant by itself, from the clean face, goes on depositing its own metal"}, "°C": [100, 150, 200, 250, 300, 350, 400], "Ir in a cycle": [0.19, 0.93, 1.5, 0, 0, 0, 0], "Al in a cycle": [0, 0, 0, 0, 0, 0, 0], "Ir from the precursor alone": [0, 0, 0, 0, 0, 0, 0], "atoms from AlH(CH3)2 alone, in one dose after a long exposure of the clean face": [0, 0, 0, 0, 0, 0.17, 2.2], "still_changing_in_the_last_cycle": "475 °C", "where_the_film_loses_almost_only_Al,_which_can't_last": "450 °C", "where_the_layer_swings_from_cycle_to_cycle_so_that_the_last_ones'_mean_is_given": "50 and 500 °C", "at_75_°C_where_the_cycles_give_no_growth": {"left_on_each_nm2": {"H*": 13, "AlH(CH3)*": 5.4, "C2H2*": 2.7, "Al(CH3)*": 2.2}, "most_limiting_step": "IrF* → Ir* + F*, in the dose and purge of AlH(CH3)2. Made ten times faster both ways, it raises the growth a few cycles later from 0.026 to 0.12, the most of 40 tried that pile up no residue. Over the last 20 of 200 more cycles the mean growth is 0.12 with that haste, and 0.026 without. It makes a bare adatom, which real growth may not need."}}, "optB88-vdW": {"outcomes": {"50 °C": "self-limited growth, off the film's composition, with solid AlF3 favoured", "75 to 100 °C": "no growth of IrAl, with solid C favoured", "125 to 250 °C": "no growth of IrAl, with solid AlF3 favoured", "275 to 375 °C": "no growth of IrAl, with solid AlF3 favoured; the co-reactant by itself, from the clean face, goes on depositing its own metal", "400 °C": "no growth of IrAl, with solid C favoured; the co-reactant by itself, from the clean face, goes on depositing its own metal", "425 °C": "no growth of IrAl, with solid C favoured; a dose converts or removes nearly all of the main solid within reach, so the amounts may depend on that assumed depth; the co-reactant by itself, from the clean face, goes on depositing its own metal", "450 to 650 °C": "the cycles deposit an excess of the co-reactant's metal, off the film's composition, with solid C favoured; a dose converts or removes nearly all of the main solid within reach, so the amounts may depend on that assumed depth; the co-reactant by itself, from the clean face, goes on depositing its own metal"}, "°C": [100, 150, 200, 250, 300, 350, 400], "Ir in a cycle": [0.0058, 0, 0, 0, 0, 0, 0], "Al in a cycle": [0, 0, 0, 0, 0, -0.012, -0.12], "Ir from the precursor alone": [0, 0, 0, 0, 0, 0, 0], "atoms from AlH(CH3)2 alone, in one dose after a long exposure of the clean face": [0, 0, 0, 0, 1.1, 11, 90], "where_the_film_loses_almost_only_Al,_which_can't_last": "75 and 350 to 400 °C", "where_the_layer_swings_from_cycle_to_cycle_so_that_the_last_ones'_mean_is_given": "425 °C"}, "RPBE": {"outcomes": {"50 °C": "no growth of IrAl, with solid C favoured", "75 to 150 °C": "no growth of IrAl", "175 to 200 °C": "no growth of IrAl, with solid C favoured", "225 to 400 °C": "self-limited growth, off the film's composition, with solid C favoured", "425 °C": "growth, off the film's composition, with solid C favoured; the co-reactant by itself, from the clean face, goes on depositing its own metal", "450 °C": "growth, off the film's composition, with solid C favoured; a dose converts or removes nearly all of the main solid within reach, so the amounts may depend on that assumed depth; the co-reactant by itself, from the clean face, goes on depositing its own metal", "475 °C": "growth, with solid C favoured; a dose converts or removes nearly all of the main solid within reach, so the amounts may depend on that assumed depth; the co-reactant by itself, from the clean face, goes on depositing its own metal", "500 °C": "growth, off the film's composition, with solid C favoured; a dose converts or removes nearly all of the main solid within reach, so the amounts may depend on that assumed depth; the co-reactant by itself, from the clean face, goes on depositing its own metal", "525 to 650 °C": "the cycles deposit an excess of the co-reactant's metal, off the film's composition, with solid C favoured; a dose converts or removes nearly all of the main solid within reach, so the amounts may depend on that assumed depth; the co-reactant by itself, from the clean face, goes on depositing its own metal"}, "°C": [100, 150, 200, 250, 300, 350, 400], "Ir in a cycle": [0, 0.017, 0.097, 0.38, 1.4, 2.7, 3.5], "Al in a cycle": [-0.083, 0, 0, 0, 0, 0.0094, 0.17], "Ir from the precursor alone": [0, 0, 0, 0, 0, 0, 0], "atoms from AlH(CH3)2 alone, in one dose after a long exposure of the clean face": [0, 0, 0, 0, 0, 0.061, 0.84], "where_the_film_loses_almost_only_Al,_which_can't_last": "100 °C", "where_the_layer_swings_from_cycle_to_cycle_so_that_the_last_ones'_mean_is_given": "525 °C", "at_200_°C_where_the_cycles_give_no_growth": {"left_on_each_nm2": {"Al(CH3)*": 6.9, "C2*": 2.8, "C2H2*": 0.1}, "most_limiting_step": "IrF* → Ir* + F*, in the dose and purge of IrF6. Made ten times faster both ways, it raises the growth a few cycles later from 0.097 to 0.72, the most of 43 tried that pile up no residue. Over the last 20 of 200 more cycles the mean growth is 0.73 with that haste, and 0.098 without. It makes a bare adatom, which real growth may not need."}}, "rev-vdW-DF2, if every adsorbate crowds every other": {"50 to 250 °C": "no growth of IrAl, with solid AlF3 favoured", "275 to 350 °C": "no growth of IrAl, with solid AlF3 favoured; the co-reactant by itself, from the clean face, goes on depositing its own metal", "375 to 400 °C": "the cycles deposit an excess of the co-reactant's metal, off the film's composition; a dose converts or removes nearly all of the main solid within reach, so the amounts may depend on that assumed depth; the co-reactant by itself, from the clean face, goes on depositing its own metal", "425 to 500 °C": "no growth of IrAl, with solid AlF3 favoured; the co-reactant by itself, from the clean face, goes on depositing its own metal", "525 to 550 °C": "no growth of IrAl; the co-reactant by itself, from the clean face, goes on depositing its own metal", "575 to 625 °C": "the cycles deposit an excess of the co-reactant's metal, off the film's composition; a dose converts or removes nearly all of the main solid within reach, so the amounts may depend on that assumed depth; the co-reactant by itself, from the clean face, goes on depositing its own metal", "650 °C": "the cycles deposit an excess of the co-reactant's metal, off the film's composition, with solid C favoured; a dose converts or removes nearly all of the main solid within reach, so the amounts may depend on that assumed depth; the co-reactant by itself, from the clean face, goes on depositing its own metal"}, "rev-vdW-DF2, if a metal atom can join or leave the film with one halogen, as at a kink": {"50 °C": "no growth of IrAl, with solid C favoured", "75 °C": "self-limited growth, off the film's composition, with solid C favoured", "100 to 125 °C": "self-limited growth, off the film's composition", "150 to 250 °C": "no growth of IrAl, with solid AlF3 favoured", "275 to 350 °C": "no growth of IrAl, with solid AlF3 favoured; the co-reactant by itself, from the clean face, goes on depositing its own metal", "375 °C": "growth, off the film's composition, with solid C favoured; the co-reactant by itself, from the clean face, goes on depositing its own metal", "400 to 650 °C": "the cycles deposit an excess of the co-reactant's metal, off the film's composition, with solid C favoured; a dose converts or removes nearly all of the main solid within reach, so the amounts may depend on that assumed depth; the co-reactant by itself, from the clean face, goes on depositing its own metal"}}, "one_simulated_cycle": {"about": "Cycle 10 of rev-vdW-DF2's simulation at 400 °C, on each nm². Only the largest amounts are given.", "doses": [{"dose": "IrF6", "gases_given_off_less_taken_up": {"AlF(g)": 24, "IrF6(g)": -22, "IrF4(g)": 12, "IrF5(g)": 7.8, "AlH(CH3)F(g)": 1.4, "Al(CH3)F2(g)": 1.3, "Al(CH3)2F(g)": 1.2}, "left_after_its_purge": {"C2*": 5.9, "AlF3*": 4.8, "F*": 4.6, "Ir*": 0.051}, "change_in_solids": {"Al(s)": -13, "IrAl(s)": 3.1, "Ir(s)": 0.43, "Ir2Al9(s)": -0.21}}, {"dose": "AlH(CH3)2", "gases_given_off_less_taken_up": {"H2(g)": 350, "AlH(CH3)2(g)": -150, "C2H2(g)": 140, "Al(CH3)F2(g)": 7.3, "CH4(g)": 3.4, "Al(CH3)2F(g)": 3.3, "HF(g)": 0.42}, "left_after_its_purge": {"Al*": 16, "C2*": 5.9, "Al(CH3)*": 5.9}, "change_in_solids": {"Al(s)": 110, "IrAl(s)": -3.1, "Ir2Al9(s)": 1.8, "Ir(s)": -0.43, "IrAl3(s)": 0.042}}]}, "simulated_window_up_to_400_°C": {"rev-vdW-DF2": "none", "r²SCAN+rVV10": "none", "optB88-vdW": "none", "RPBE": "none", "agreement": "No functional has one.", "rev-vdW-DF2, if every adsorbate crowds every other": "none", "rev-vdW-DF2, if the steps whose tops weren't found have no barrier": "none", "rev-vdW-DF2, if a metal atom can join or leave the film with one halogen, as at a kink": "none", "self-limited growth, without the window's other conditions": {"rev-vdW-DF2": "none", "r²SCAN+rVV10": "100 to 200 °C", "optB88-vdW": "50 °C", "RPBE": "225 to 400 °C"}}}